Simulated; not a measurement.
{"formula": "Sc2Ir5ZnSi2", "space_group": "P4/mbm", "property": "Bader charges", "method": {"name": "r²SCAN, with Bader's analysis of the density", "program": "our DFT code", "known_error": "In our tests on over 100 crystals, our DFT code's and VASP's mean charges of an element differed by 0.01 e in the median, and by about 0.3 e at most, in perchlorates, where our DFT code's match a calculation with all the electrons."}, "notes": ["Sites are numbered by element in the order of the structure's list, and are given only where an element's atoms differ by 0.05 e or more.", "A Bader charge is not an oxidation state: in a salt it's usually smaller, and in an alloy it also counts how the atoms share the space.", "Our own script averages the atoms' charges, and gives any maximum of the density on a bond between two like atoms of a non-metal or metalloid to those atoms.", "Electrons between the atoms, as in an electride, count as an atom's unless the density has a maximum there.", "The values leave out spin–orbit coupling."], "structure": {"cell": {"a": 9.389, "c": 3.408}, "sites": [["Sc", "4g", 0.1725, 0.6725, 0], ["Ir", "2c", 0, 0.5, 0.5], ["Ir", "8j", 0.0695, 0.2067, 0.5], ["Zn", "2a", 0, 0, 0], ["Si", "4g", 0.3717, 0.8717, 0]], "relaxed_in": "r²SCAN", "starting_structure": "a calculated one from the Alexandria database"}, "values": {"mean_charges_e": {"Sc": 1.72, "Ir": -1.35, "Zn": 0.47, "Si": 1.42}, "charges_of_unlike_sites_e": {"Ir1": -1.56, "Ir2": -1.3}, "mean_basin_volumes_Å3": {"Sc": 9.9, "Ir": 20.8, "Zn": 11.2, "Si": 7.7}}, "ground_state": {"method": "r²SCAN", "program": "our DFT code", "energy_above_hull_meV_per_atom": 6, "magnetic_order": "none"}, "run_times": {"this_property": ["Our DFT code, r²SCAN single point with Bader charges (20 atoms, 288 k-points): 40 s on 16 vCPUs (AMD EPYC)."]}}